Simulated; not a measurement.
{"formula": "K2VF5·H2O", "space_group": "C2/c", "property": "band gap", "method": {"name": "HSE06, without phonons or spin–orbit coupling", "program": "dft", "known_error": "In our tests on seven magnetic oxides of Ti or V, HSE06's gap was 0.9 to 2.2 eV wider than the measured one."}, "notes": ["Excitations within a partly filled d shell can absorb light far below this gap.", "Coordinates of k are in the reciprocal axes of the conventional cell.", "The remaining notes are on the crystal's structure and ground state.", "r²SCAN+U can choose the wrong magnetic order, or give one to a crystal that really has none."], "caution": "The crystal's structure or ground state is in some doubt; see the notes after the results.", "values": {"band_gap_eV": 3.58, "gap_type": "direct", "valence_top_at": "zone-boundary point k = (1, 0, 0)", "conduction_bottom_at": "zone-boundary point k = (1, 0, 0)", "least_direct_gap_eV": 3.58, "sizes_of_the_largest_moments_within_atomic_spheres_μB": {"V": 1.52}}, "structure": {"cell": {"a": 9.617, "b": 7.991, "c": 7.845, "beta": 98.14}, "sites": [["K", "8f", 0.1994, 0.0047, 0.0367], ["V", "4e", 0, 0.2977, 0.25], ["O", "4e", 0, 0.5587, 0.25], ["H", "8f", 0.0297, 0.3729, 0.6574], ["F", "4e", 0, 0.0501, 0.25], ["F", "8f", 0.0807, 0.2958, 0.4893], ["F", "8f", 0.1846, 0.3036, 0.1865]], "relaxed_in": "r²SCAN+U (U = 1 eV on V)", "starting_structure": "a measured one from the Crystallography Open Database"}, "ground_state": {"method": "r²SCAN+U", "program": "dft", "energy_above_hull_meV_per_atom": 0, "band_gap_eV": 1.83, "magnetic_order": "ferromagnetic", "kind_of_order_is_decided_in_this_method": false}, "notes_on_the_results": {"notes": ["Both edges belong to the majority spin.", "The remaining notes are on the crystal's structure and ground state.", "The magnetic order is undecided, since the lowest states are too close to rank with confidence."]}, "run_times": {"this_property": ["HSE06 single point with band energies (22 atoms, 30 k-points, bands at 4 k-points, spin-polarised): 50 s on 16 vCPUs (AMD EPYC)."]}}